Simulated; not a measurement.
{"formula": "W2Co", "space_group": "I4/mcm", "property": "magnetic ordering temperature, exchange couplings and magnons", "method": {"name": "r²SCAN linear response, with a classical Monte Carlo", "program": "The DFT code and UppASD 6.0.2"}, "notes": ["The spins are turned slightly, with all the electrons free to relax, and the energy is mapped on E = −Σ J e·e over pairs of unit vectors, so a positive J favours parallel spins.", "The Curie–Weiss temperature is much rougher than an ordering temperature, and can have the wrong sign where couplings compete.", "A coupling's neighbours are the number of such pairs that an atom of its first site has, on average.", "The values leave out spin–orbit coupling.", "The remaining notes are on the crystal's structure and ground state.", "r²SCAN puts the magnetic metals Cr, Fe and Co too low in energy beside many of their compounds, so one that has been made can seem unstable, most of all where that element is among its competing phases."], "caution": "Some of these results are doubtful; see the notes after them.", "values": {"neel_temperature_K": 116, "mean_field_temperature_K": 178, "curie_weiss_temperature_K": -54, "model_keeps_the_order": true, "magnon_bandwidth_meV": 205, "fastest_magnon_speed_km_per_s": 73, "slowest_magnon_speed_km_per_s": 32, "mean_spins_with_what_they_induce_μB": {"Co": 0.51}, "chief_couplings": [{"pair": "Co–Co", "distance_Å": 2.38, "neighbours": 2, "spins": "opposed", "J_meV": -14.7}, {"pair": "Co–Co", "distance_Å": 4.2, "neighbours": 4, "spins": "parallel", "J_meV": 1.4}, {"pair": "Co–Co", "distance_Å": 4.75, "neighbours": 2, "spins": "parallel", "J_meV": 2.0}, {"pair": "Co–Co", "distance_Å": 4.82, "neighbours": 8, "spins": "opposed", "J_meV": -0.22}, {"pair": "Co–Co", "distance_Å": 5.94, "neighbours": 4, "spins": "parallel", "J_meV": 0.32}, {"pair": "Co–Co", "distance_Å": 6.34, "neighbours": 8, "spins": "parallel", "J_meV": 0.2}]}, "structure": {"cell": {"a": 5.937, "c": 4.753}, "sites": [["W", "8h", 0.1599, 0.6599, 0], ["Co", "4a", 0, 0, 0.25]], "relaxed_in": "r²SCAN", "starting_structure": "a calculated one from the Open Quantum Materials Database"}, "ground_state": {"method": "r²SCAN", "program": "dft", "energy_above_hull_meV_per_atom": 113, "magnetic_order": "antiferromagnetic", "kind_of_order_is_decided_in_this_method": false}, "notes_on_the_results": {"notes": ["The state that began with all its spins parallel has lost its moments, and lies 2.5 meV per spin above this order in r²SCAN, which is far less than parallel spins do in the model. So its spins don't follow the model, and none of these values can be relied on.", "In this calculation it is a metal.", "All of one atom's couplings add up to: Co +46.1 meV. In such a sum each counts as positive where it favours this order. The model fades them out between 12 and 24 Å, and each sum is of the faded ones, though the chief couplings are given whole. In the model, parallel spins lie 30 meV per spin above this order, with the structure held.", "In the model this order is stable against every small turn, so no spiral, canting or other order lies lower.", "Moments this small change their size as they turn, which the model leaves out, so the temperatures may be wrong by a factor of two or more.", "The magnons are from linear spin-wave theory without anisotropy. The higher magnons would be broadened by the electrons' spin flips. The model holds these small moments at a fixed size, so its magnons may be far off.", "The response is on a k-mesh of 686 points, with a smearing of 0.1 eV.", "A metal's distant couplings converge slowly. In our test on 142 metals of up to 16 atoms, by the force theorem, a k-mesh 1.5 times as fine, with the couplings faded out by 36 Å, changed the mean-field temperature by a median 1%. It changed those stiffnesses and magnon speeds that we would give as values by a median 3%, and one in ten by over 14%, and it reversed the order's stability against small turns in 9 of the metals.", "The remaining notes are on the crystal's structure and ground state.", "The magnetic order is undecided, since the lowest states are too close to rank with confidence. DFT often gives a metal weak moments that the real one lacks, so this one's may not be real."]}, "run_times": {"this_property": ["r²SCAN single point (12 atoms, 96 k-points, spin-polarised, light settings): 10 s on 4 vCPUs (AMD EPYC).", "r²SCAN single point with exchange couplings (12 atoms, 686 k-points, spin-polarised): 8.3 min on 16 vCPUs (Intel Xeon).", "UppASD, classical Heisenberg Monte Carlo temperature scan with the model's ground state and spin waves (4 spins and 2,720 couplings per cell, supercells of some thousands of spins): 4.5 min on 4 vCPUs (AMD EPYC).", "Together these used 2.5 vCPU-hours."]}}